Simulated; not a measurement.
{"formula": "PdTe", "space_group": "R3m", "property": "band gap", "method": {"name": "HSE06, without phonons or spin–orbit coupling, but for the values that name the coupling", "program": "dft", "known_error": "In our tests HSE06 closed several narrow gaps, of up to 0.3 eV, and an optical one of 0.75 eV. A zero can also be false where the real crystal has a lower symmetry."}, "notes": ["The calculation keeps the crystal's symmetry, so it could miss a gap that needs orbitals or charges to order, or atoms to pair."], "structure": {"cell": {"a": 11.194, "c": 3.769}, "sites": [["Pd", "9b", 0.0848, 0.9152, 0], ["Te", "9b", 0.2202, 0.7798, 0.154]], "relaxed_in": "r²SCAN", "starting_structure": "a calculated one from the Open Quantum Materials Database"}, "values": {"band_gap_eV": 0.0, "band_gap_with_spin_orbit_eV": 0.0}, "measured": ["Measured on PdTe (P63/mmc): band gap 0 eV (a metal, no gap).", "Measured on PdTe (NiAs type, P63/mmc): band gap 0 eV (a metal, no gap)."], "ground_state": {"method": "r²SCAN", "program": "dft", "energy_above_hull_meV_per_atom": 5, "band_gap_eV": 0.0, "band_gap_with_spin_orbit_eV": 0.0, "magnetic_order": "none"}, "notes_on_the_results": {"notes": ["When HSE06 is made self-consistent with spin–orbit coupling, there is still no gap."]}, "run_times": {"this_property": ["HSE06 single point with band energies (6 atoms, 112 k-points, bands at 5 k-points): 69 s on 16 vCPUs (AMD EPYC).", "HSE06 single point (6 atoms, 112 k-points): 34 s on 16 vCPUs (AMD EPYC).", "r²SCAN+SOC single point with band energies (6 atoms, 189 k-points, with a search for the band edges over many further k-points): 18 s on 16 vCPUs (AMD EPYC).", "HSE06+SOC single point with band energies (6 atoms, 112 k-points, bands at 2 k-points): 4.6 min on 16 vCPUs (AMD EPYC).", "Together these used 1.8 vCPU-hours."]}}